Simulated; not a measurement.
{"formula": "Zn2SnO4", "space_group": "P4_122", "property": "barrier to an ion's migration", "of": {"ion": "Zn", "charge": 2, "mechanism": "vacancy", "path": "the easiest"}, "method": {"name": "HSE06 in a supercell, on paths from nudged elastic bands in the learned potential PET-MAD", "program": "The DFT code, with UPET 0.3.1 and ASE 3.30 for the paths", "known_error": "In our tests on 21 barriers of charged defects in insulators, nearly all of them vacancies, HSE06 missed the measured one by 0.16 eV on average and was too low in 17, where r²SCAN missed by 0.13 eV."}, "notes": ["The barrier is the least energy, above the lowest form of one isolated vacancy, at which the hops that were found join into an endless path. The energy to make the vacancy, its binding to other defects, and zero-point motion are left out.", "The supercell has 56 atoms and repeats every 8.7 Å, with the crystal's lattice held. The vacancy is made by removing Zn²⁺, against a uniform background charge, so no polaron goes with it. The lattice is r²SCAN's, and HSE06's own could give another barrier. The potential has no notion of charge, so its own energies may be those of another charge.", "The potential's own values, the hops' lengths and the size corrections come from structures that the learned potential PET-MAD relaxed and DFT didn't. The potential was trained on r²SCAN, and has no notion of charge.", "Each energy has its own size correction, for the strain between the defect and its periodic copies, which the potential finds in a cell of 280 atoms. By a sum over point charges, the charge's interaction with its copies makes the barrier too low by about 0.5 eV divided by the static permittivity, which wasn't calculated.", "HSE06 samples the supercell's whole zone with one special k-point.", "An element's sites are numbered in the order in which the structure lists them.", "Fixed settings of the search for hops, unless a run says otherwise: BFGS relaxes the defect's forms to 0.015 eV/Å or for 150 steps, whichever comes first. A band starts with 5 to 9 images between its ends, and has springs of 1 eV/Å² and the improved tangent. FIRE moves it to 0.3 eV/Å or for 25 steps, and then, with its top image climbing and looser limits for the others, to 0.04 eV/Å or for 80 steps. A band that passes a resting place is split there. A top image that hasn't settled is then moved on its own, by BFGS. A hop is given up if its ends relax to other places, if over 0.12 eV/Å is left on its top image, or if an atom jumps over 2.2 Å between images. In a larger cell BFGS relaxes each form and saddle to 0.01 eV/Å or for 110 steps, with a saddle kept from moving along its band. Any band still running 120 minutes into the search is stopped, and so is any relaxation at 180 minutes.", "Fixed settings of DFT's correction of a hop: it takes up to 10 quasi-Newton steps, which start from the potential's force constants and move no atom over 0.2 Å. They end once the next is predicted to change the energy by under 0.02 eV, or 0.06 after the last that is allowed, and that change is added. A saddle whose first forces reach 0.15 eV/Å (rms) is also tested by a step off it, if any step is left. HSE06 takes its own such steps after the semilocal functional's, from that one's geometry and force constants wherever it has settled the cell.", "The values leave out spin–orbit coupling.", "The remaining notes are on the crystal's structure and ground state.", "The gap of an oxide of Zn, Cd, In or tetravalent Sn in r²SCAN is often half the real one."], "caution": "Some of these results are doubtful; see the notes after them.", "values": {"barrier_eV": 0.25, "path_crosses_the_crystal": "along c", "hops_calculated_in_DFT": [{"between": "the split form on Zn1/Zn1 and Zn1", "length_Å": 1.62, "saddle_above_the_lowest_form_eV": 0.25}], "energy_above_the_lowest_form_eV": {"the split form on Zn1/Zn1": 0.0, "Zn1": 0.24}, "neighbours_of_the_moving_ion": {"at_the_limiting_saddle": "3 O at 1.88 to 1.93 Å", "nearest_other_atom_there": "O at 2.66 Å", "nearest_O_there_had_they_not_moved": "1.77 to 1.85 Å", "nearest_O_when_it_is_on_its_lattice_site": "6 at 2.05 to 2.21 Å"}, "size_correction_in_the_barrier_eV": -0.04, "by_the_learned_potential_alone": {"barrier_eV": 0.24, "energies_along_the_limiting_hop_without_size_correction_eV": [0.0, 0.09, 0.21, 0.28, 0.27, 0.24, 0.22], "limiting_hop_bows_by_Å": 0.0}}, "structure": {"cell": {"a": 6.133, "c": 8.616}, "sites": [["Zn", "4a", 0, 0.2248, 0], ["Zn", "4c", 0.2539, 0.2539, 0.375], ["Sn", "4b", 0.5, 0.2339, 0], ["O", "8d", 0.0103, 0.2553, 0.756], ["O", "8d", 0.2574, 0.4775, 0.9901]], "relaxed_in": "r²SCAN", "starting_structure": "a calculated one from the Alexandria database"}, "ground_state": {"method": "r²SCAN", "program": "dft", "energy_above_hull_meV_per_atom": 8, "magnetic_order": "none"}, "notes_on_the_results": {"notes": ["As the potential relaxes it, without DFT, the vacancy is split, with one Zn between two empty sites, Zn1 and Zn1, that lie 2.91 Å apart (that Zn has 4 O at 1.88 to 2.04 Å and 1 Zn at 2.76 Å). It is 0.22 eV higher at Zn1 and 0.95 eV higher at Zn2.", "For comparison, r²SCAN by the DFT code puts the limiting saddle 0.27 eV above the same form of the vacancy, with the same correction for the cell's size, where HSE06 has 0.25.", "On the vacancy as r²SCAN had relaxed it, HSE06 found forces of 0.17 eV/Å (rms), and took 1 step, which moved atoms by up to 0.03 Å. On the saddle as r²SCAN had relaxed it, HSE06 found forces of 0.17 eV/Å (rms), and took 1 step, which moved atoms by up to 0.03 Å.", "HSE06's barrier was sought only for the easiest path. In the semilocal functional, the easiest path takes 0.27 eV, and joining hops into one network in all three directions takes 1.79 eV, by a calculation that rests partly on structures which only the potential relaxed.", "In the supercell the potential has 0.28 eV for the saddle that limits its own easiest path, and on the same structures, with no atom moved, a second potential, PET-OMat, has 0.29 eV.", "The search follows a limited number of forms and hops, and can miss a lower path. Of 14 candidate hops, 8 were followed to a saddle."]}, "run_times": {"this_property": ["HSE06 single point, 8 runs: from 41 s (28 atoms, 8 k-points) to 75 s (55 atoms, 1 k-point, charged cell) on 16 vCPUs (AMD EPYC), summing to 8.7 min.", "r²SCAN single point, 7 runs: from 7 s (28 atoms, 8 k-points) to 26 s (55 atoms, 1 k-point, charged cell) on 4 vCPUs (AMD EPYC), summing to 2.2 min.", "The learned potential PET-MAD, relaxations and nudged elastic bands for a vacancy's hops (55 atoms, at least 8 paths, minima and saddles relaxed again with 279 atoms): 3.5 min on 16 vCPUs (AMD EPYC).", "The learned potential PET-MAD, finite-difference Hessian to precondition DFT's steps, 3 runs (55 atoms): 55 to 57 s each on 4 vCPUs (AMD EPYC), summing to 2.8 min.", "Together these used 3.6 vCPU-hours."]}}